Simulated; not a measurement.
{"formula": "Sr3AlSbO7", "space_group": "I4mm", "property": "elastic stiffness", "method": {"name": "r²SCAN, from the stresses under strains of about 1% with the atoms relaxed, at 0 K", "program": "dft", "known_error": "In our tests of r²SCAN on semiconductors and insulators without moments, the bulk modulus was typically 6% from the measured one (167 crystals), and the shear modulus 4%, mostly too high (57)."}, "notes": ["The constants are the independent ones, in Voigt's notation, with x along a and y in the plane of a and b.", "The first three moduli are a polycrystal's, as Hill's means of Reuss's and Voigt's bounds, and they give the sound speeds and the Debye temperature. The hydrostatic bulk modulus is a single crystal's, in the limit of zero pressure. The minimum conductivity is Cahill's estimate of what vibrations alone would carry in the same solid fully disordered, at high temperature, and isn't the crystal's.", "An elastically stable crystal can still have unstable vibrations.", "The values leave out spin–orbit coupling.", "The remaining notes are on the crystal's structure and ground state.", "The gap in r²SCAN is typically 20 to 30% too narrow, by our tests."], "values": {"bulk_modulus_GPa": 121, "shear_modulus_GPa": 77.3, "young_modulus_GPa": 191, "poisson_ratio": 0.24, "elastically_stable": true, "elastic_constants_GPa": {"C11": 278, "C12": 74.7, "C13": 79.8, "C33": 132, "C44": 76.2, "C66": 104}, "density_g_per_cm3": 5.52, "hydrostatic_bulk_modulus_GPa": 114, "bulk_modulus_bounds_GPa": [114, 128], "shear_modulus_bounds_GPa": [73.1, 81.6], "universal_anisotropy_index": 0.71, "bulk_over_shear_modulus": 1.57, "young_moduli_along_x_y_z_GPa": [227, 227, 96.0], "linear_compressibilities_along_x_y_z_per_TPa": [1.55, 1.55, 5.7], "longitudinal_sound_speed_km_per_s": 6.38, "transverse_sound_speed_km_per_s": 3.74, "mean_sound_speed_km_per_s": 4.15, "debye_temperature_K": 524, "minimum_lattice_thermal_conductivity_W_per_m_K": 1.4}, "structure": {"cell": {"a": 3.881, "c": 20.922}, "sites": [["Sr", "2a", 0, 0, 0], ["Sr", "2a", 0, 0, 0.1633], ["Sr", "2a", 0, 0, 0.3734], ["Al", "2a", 0, 0, 0.5749], ["Sb", "2a", 0, 0, 0.7774], ["O", "2a", 0, 0, 0.4859], ["O", "2a", 0, 0, 0.6859], ["O", "2a", 0, 0, 0.8732], ["O", "4b", 0, 0.5, 0.0837], ["O", "4b", 0, 0.5, 0.2829]], "relaxed_in": "r²SCAN", "starting_structure": "a calculated one, made by putting other elements into a structure from the Materials Project or the Crystallography Open Database and relaxing it with the learned potential PET-OMat"}, "ground_state": {"method": "r²SCAN", "program": "dft", "energy_above_hull_meV_per_atom": 50, "magnetic_order": "none"}, "run_times": {"this_property": ["r²SCAN relaxation in a fixed cell for the elastic constants, 4 runs (12 atoms, 128 k-points): from 15 s (6 steps) to 21 s (7 steps) on 16 vCPUs (AMD EPYC), summing to 69 s.", "r²SCAN relaxation in a fixed cell for the elastic constants (12 atoms, 128 k-points, 3 steps): 18 s on 4 vCPUs (AMD EPYC).", "Together these used 20 vCPU-minutes."]}}